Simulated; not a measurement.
{"formula": "Mn2VF8", "space_group": "I-42m", "property": "electric field gradients and quadrupole couplings", "method": {"name": "r²SCAN+U (U = 1.7 eV on Mn and 1 eV on V)", "program": "dft", "known_error": "In our tests on 74 crystals, none a known magnet or with a U, 83 quadrupole couplings lay typically 10% from the measured ones, but small ones can be far off, and in four salts with nearly degenerate d orbitals Fe's Mössbauer splittings were mostly 1.6 to 3 times too large."}, "notes": ["The gradients are for atoms at rest. Vzz is the tensor's principal value of largest size. A coupling is the size of eQVzz/h, for the isotope's tabulated quadrupole moment Q (Stone, IAEA, INDC(NDS)-0833, 2021). A site's number counts its element's sites in the structure's order.", "The gradients are those of the magnetic state, whose order, uneven filling of the orbitals or slight distortion can give a site a gradient or an asymmetry that the structure's symmetry forbids. Where it makes a site's atoms differ, the largest is given. An NQR line leaves out the hyperfine field of that order, which would split it.", "The remaining notes are on the crystal's structure and ground state.", "In our tests on five chlorides and bromides, the gap in r²SCAN with a U was up to 1.5 eV too narrow. We have tested no fluoride, whose gap may be several eV too narrow.", "r²SCAN+U can choose the wrong magnetic order, or give one to a crystal that really has none."], "caution": "Some of these results are doubtful; see the notes after them.", "structure": {"cell": {"a": 4.825, "c": 10.587}, "sites": [["Mn", "4e", 0, 0, 0.3263], ["V", "2a", 0, 0, 0], ["F", "8i", 0.1846, 0.1846, 0.1675], ["F", "8i", 0.2412, 0.2412, 0.4421]], "relaxed_in": "r²SCAN+U (U = 1.7 eV on Mn and 1 eV on V)", "starting_structure": "a calculated one from the Open Quantum Materials Database"}, "values": {"sites": {"Mn": {"Vzz_1e21_V_per_m2": -1.11, "asymmetry": 0.93, "isotope": "55Mn", "quadrupole_coupling_size_MHz": 8.87, "highest_NQR_line_MHz": 2.37}, "V": {"Vzz_1e21_V_per_m2": 16.5, "asymmetry": 0.0, "Vzz_axis": "along c", "isotope": "51V", "quadrupole_coupling_size_MHz": 20.8, "highest_NQR_line_MHz": 4.46}, "F1": {"Vzz_1e21_V_per_m2": -8.74, "asymmetry": 0.73}, "F2": {"Vzz_1e21_V_per_m2": 14.2, "asymmetry": 0.21}}}, "ground_state": {"method": "r²SCAN+U", "program": "dft", "energy_above_hull_meV_per_atom": 86, "magnetic_order": "ferromagnetic"}, "notes_on_the_results": {"notes": ["By Löwdin's projections, V's d orbitals hold 2.90 electrons, and dxy + dx²−y² − (dxz + dyz)/2 − dz² is +0.65, with z along the axis of Vzz. These counts move charge from anions to cations, so they compare only between sites with like neighbours, and to about 0.03 electron. A positive imbalance makes Vzz more positive, but uneven p orbitals, which aren't counted, often outweigh it.", "Where the asymmetry is near 1, Vzz's sign and axis say little.", "The remaining notes are on the crystal's structure and ground state.", "The crystal's relaxation began in space group I-4 with 11 atoms in the primitive cell, and ended within 0.03 Å of the higher symmetry of space group I-42m.", "The electrons with a U may settle in several states, and this is the lowest that a search found in this cell."]}, "run_times": {"this_property": ["r²SCAN+U single point with electric field gradients (11 atoms, 392 k-points, spin-polarised): 73 s on 4 vCPUs (AMD EPYC).", "r²SCAN+U single point (11 atoms, 392 k-points, spin-polarised): 68 s on 4 vCPUs (AMD EPYC).", "Together these used 9.4 vCPU-minutes."]}}